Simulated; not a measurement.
{"formula": "LaNi10Si2", "space_group": "Immm", "property": "electric field gradients and quadrupole couplings", "method": {"name": "r²SCAN", "program": "our DFT code", "known_error": "In our tests on 74 crystals, none a known magnet or with a U, 83 quadrupole couplings lay typically 10% from the measured ones, but small ones can be far off, and in four salts with nearly degenerate d orbitals Fe's Mössbauer splittings were mostly 1.6 to 3 times too large."}, "notes": ["The gradients are for atoms at rest. Vzz is the tensor's principal value of largest size. A coupling is the size of eQVzz/h, for the isotope's tabulated quadrupole moment Q (Stone, IAEA, INDC(NDS)-0833, 2021). A site's number counts its element's sites in the structure's order.", "The gradient at Ni1, Ni2, Ni3 and Ni4 is less sure than the known error says. In our repeats of gradients over 0.3 × 10²¹ V/m² that passed our other checks, our DFT code's and VASP's sizes differed by over a quarter at 17 of 48 sites of Ni and 12 of 44 of Ir, against 4% of all others.", "The gradients are those of the magnetic state, whose order, uneven filling of the orbitals or slight distortion can give a site a gradient or an asymmetry that the structure's symmetry forbids. Where it makes a site's atoms differ, the largest is given. An NQR line leaves out the hyperfine field of that order, which would split it."], "caution": "Some of these results are doubtful; see the notes after them.", "structure": {"cell": {"a": 4.708, "b": 7.994, "c": 8.383}, "sites": [["La", "2a", 0, 0, 0], ["Ni", "4g", 0, 0.3482, 0], ["Ni", "4h", 0, 0.2864, 0.5], ["Ni", "4i", 0, 0, 0.358], ["Ni", "8k", 0.25, 0.25, 0.25], ["Si", "4j", 0.5, 0, 0.2588]], "relaxed_in": "r²SCAN", "starting_structure": "a guess, made by putting other elements into a known structure and scaling its cell"}, "values": {"sites": {"La": {"Vzz_1e21_V_per_m2": -8.27, "asymmetry": 0.34, "Vzz_axis": "along c (towards a neighbouring Ni)", "isotope": "139La", "quadrupole_coupling_size_MHz": 41.2, "highest_NQR_line_MHz": 8.72}, "Ni1": {"Vzz_1e21_V_per_m2": -0.62, "asymmetry": 0.32, "isotope": "61Ni", "quadrupole_coupling_size_MHz": 2.42, "highest_NQR_line_MHz": 1.23}, "Ni2": {"Vzz_1e21_V_per_m2": -0.5, "asymmetry": 0.11, "isotope": "61Ni", "quadrupole_coupling_size_MHz": 1.96, "highest_NQR_line_MHz": 0.984}, "Ni3": {"Vzz_1e21_V_per_m2": 2.32, "asymmetry": 0.23, "isotope": "61Ni", "quadrupole_coupling_size_MHz": 9.1, "highest_NQR_line_MHz": 4.59}, "Ni4": {"Vzz_1e21_V_per_m2": -2.39, "asymmetry": 0.37, "isotope": "61Ni", "quadrupole_coupling_size_MHz": 9.36, "highest_NQR_line_MHz": 4.79}, "Si": {"Vzz_1e21_V_per_m2": -2.53, "asymmetry": 0.26}}}, "ground_state": {"method": "r²SCAN", "program": "our DFT code", "energy_above_hull_meV_per_atom": 82, "magnetic_order": "ferromagnetic", "kind_of_order_is_decided_in_this_method": false}, "notes_on_the_results": {"notes": ["At Ni1, Ni2, Ni3, Ni4 and Si, a coarser mesh of k-points may change the gradient by up to a quarter, or by 0.04 × 10²¹ V/m² where it is small.", "The remaining notes are on the crystal's structure and ground state.", "Another structure of this formula, one built by analogy with a form of TbNi₁₀Si₂, in space group P4/nmm, lies 40 meV per atom below the crystal.", "The magnetic order is undecided, since the lowest states are too close to rank with confidence. DFT often gives a metal weak moments that the real one lacks, so this one's may not be real."]}, "run_times": {"this_property": ["Our DFT code, r²SCAN single point with electric field gradients, 2 runs (13 atoms, spin-polarised): 79 s (576 k-points) and 3.6 min (1,215 k-points) on 16 vCPUs (Intel Xeon)."]}}